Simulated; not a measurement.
{"material": "amorphous Al₄₅Y₃₀Si₂₅ oxide", "nominal_atomic_percent": {"Al": 17.14, "O": 61.9, "Si": 9.52, "Y": 11.43}, "how_its_cells_were_made": "The learned potential PET-MAD-S 1.6 cooled 6 melts of about 99 atoms (starting temperature 3700 to 4100 K) at 81 to 91 K/ps, with its pressure corrected to DFT's, to 45% of their starting temperature, and then to 300 K in a few ps. VASP, in r²SCAN+rVV10 without spin, then relaxed each glass's atoms and volume at 0 K. Springs kept the hot anions from pairing. So fast a quench leaves more disorder than a real glass has, and the composition may really crystallise or unmix.", "cell": "Number 4 of 6. One cell's values scatter about the glass's.", "atoms_in_the_cell": {"Al": 17, "O": 60, "Si": 9, "Y": 11}, "structure": {"method": "A learned potential's quench, last relaxed in r²SCAN+rVV10 by our DFT code.", "cubic_cell_side_angstrom": 10.679, "positions_angstrom": {"Al": [[5.08, 2.62, 6.24], [10.37, 6.8, 4.48], [1.93, 6.64, 6.28], [1.9, 10.37, 3.26], [7.56, 7.03, 6.16], [3.8, 5.04, 8.17], [6.43, 5.06, 7.36], [4.51, 4.59, 0.41], [4.84, 7.7, 7.0], [2.84, 9.48, 6.48], [4.34, 10.06, 3.75], [0.48, 9.27, 0.73], [0.58, 3.34, 1.37], [8.14, 6.09, 3.33], [4.47, 0.28, 8.24], [6.34, 7.04, 1.28], [0.17, 6.37, 1.46]], "O": [[7.75, 6.27, 0.65], [6.32, 5.67, 5.68], [1.78, 9.31, 1.89], [9.68, 2.69, 1.65], [1.49, 2.65, 10.68], [0.45, 6.58, 8.99], [8.97, 4.7, 9.52], [4.8, 6.13, 1.3], [10.28, 7.75, 0.62], [10.49, 8.42, 3.82], [8.01, 2.26, 9.82], [5.69, 0.12, 4.41], [8.62, 10.34, 4.3], [3.35, 0.63, 2.86], [6.14, 8.15, 5.89], [8.25, 2.38, 4.34], [0.05, 9.89, 5.95], [4.37, 9.32, 7.46], [4.98, 6.36, 8.07], [3.59, 1.14, 9.64], [0.25, 4.88, 0.58], [4.99, 3.94, 7.42], [9.94, 10.5, 0.75], [0.15, 7.27, 6.24], [3.53, 7.34, 5.8], [2.25, 5.3, 7.36], [5.71, 8.43, 0.37], [5.67, 3.03, 4.56], [6.86, 7.21, 2.96], [1.57, 3.8, 2.81], [0.91, 0.48, 9.31], [1.87, 6.41, 2.12], [10.37, 8.87, 8.4], [8.57, 0.59, 7.24], [4.19, 3.15, 1.37], [7.35, 4.57, 3.04], [1.8, 8.63, 10.16], [4.34, 8.49, 2.96], [3.38, 2.53, 5.72], [9.86, 6.01, 2.86], [2.76, 9.78, 4.74], [1.29, 5.9, 4.63], [3.28, 4.86, 9.83], [8.71, 6.41, 4.96], [10.02, 2.83, 8.21], [2.01, 8.22, 7.51], [7.64, 3.63, 7.39], [8.54, 8.52, 6.54], [6.85, 2.32, 2.15], [3.59, 5.05, 3.75], [5.72, 10.58, 9.47], [0.85, 2.02, 5.85], [0.29, 0.31, 3.54], [7.62, 6.35, 7.8], [2.1, 2.63, 8.17], [7.93, 9.11, 9.66], [6.04, 3.97, 10.45], [5.5, 1.17, 7.09], [2.75, 0.44, 7.15], [7.01, 0.04, 0.92]], "Si": [[2.01, 1.6, 9.53], [2.19, 1.92, 6.66], [8.55, 3.36, 8.71], [1.09, 8.04, 8.85], [7.01, 3.07, 3.61], [10.1, 8.65, 6.78], [2.07, 5.29, 3.31], [6.63, 9.65, 10.44], [10.15, 9.88, 4.39]], "Y": [[0.91, 4.44, 9.13], [9.44, 2.15, 6.14], [3.67, 2.75, 3.38], [8.81, 7.01, 9.55], [8.04, 4.05, 0.81], [5.05, 6.68, 4.17], [6.98, 10.28, 6.0], [8.69, 0.82, 2.28], [5.65, 1.82, 0.21], [3.39, 7.95, 1.12], [9.38, 0.4, 9.3]]}}, "density": {"method": "The volume that VASP's r²SCAN+rVV10 gave after the learned potential's quench.", "known_error": "It was 4% from the measured density (root mean square) in 45 oxide glasses and dense films.", "g_per_cm3": 3.61}, "thermal_conductivity": {"method": "Calculated by the harmonic theory of Allen and Feldman, in r²SCAN+rVV10 without spin, by our plane-wave PAW DFT code. That relaxed the cell's atoms again at its volume, to 0.003 eV/Å, and found its force constants by perturbation theory, at 500 eV and Γ. They were interpolated to 4×4×4 wavevectors, with the long-ranged forces of the Born charges. A mode's diffusivity sums its couplings to the others by the heat flux, and we gave that sum's delta function a Gaussian's standard deviation of 1.4 meV, which is four spacings of the lower half of the modes. The modes have Bose–Einstein statistics, and the structure is frozen at every temperature. Anharmonicity, the long free paths of sound waves, any electrons' heat and a film's interfaces are left out.", "known_error": "It usually reads low, and it failed its check on films. For about 55 bulk oxide glasses at room temperature, it gave a median 0.8 of the measured value, and 0.65 to 1.1 for eight in ten. About a quarter of those were measured as diffusivities, which we multiplied by our own heat capacities. For 19 oxide and nitride films the median was 0.8 too, but that range was 0.5 to 1.6, and it predicted the changes between one laboratory's films no better than assuming none. In–Zn and In–Ga–Zn oxides read 0.45 to 0.75, and no oxide of Hf or Zr could be checked. Other temperatures are nearly unchecked, and the cold values can be much lower still, as Si₃N₄'s was at 100 K.", "at_300_k_w_per_m_k": 0.907, "along_x_y_and_z_at_300_k_w_per_m_k": [0.956, 0.893, 0.871], "by_temperature_w_per_m_k": {"100 K": 0.43, "150 K": 0.614, "200 K": 0.745, "250 K": 0.838, "300 K": 0.907, "400 K": 0.996, "500 K": 1.05, "600 K": 1.08}}, "dielectric_response": {"method": "Perturbation theory in r²SCAN+rVV10 by our DFT code, on a shifted 2×2×2 mesh, with the ions' part from the harmonic modes at Γ. One soft mode can dominate that part in a cell.", "known_error": "These weren't themselves checked against measurements. In 356 oxide cells both constants were a median 2% above those of a method in VASP, whose static constant erred by about 25% against measured oxides. That one was 1.6 to 1.8 times too high for five of nine films with much La or Zr, and only 0.4 to 0.6 of the four highest measured constants, those of Nb₂O₅, SrTa₂O₆, LaLuO₃ and a bismuth borate.", "electronic_dielectric_constant": 2.96, "static_dielectric_constant": 9.38, "mean_born_charges_e": {"Al": 2.73, "O": -1.91, "Si": 3.15, "Y": 3.63}}, "run_times": ["r²SCAN+rVV10 relaxation, perturbation theory with a field and Allen–Feldman sums in our DFT code (97 atoms): 369 s on 16 vCPUs (AMD EPYC)."]}